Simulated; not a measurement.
{"material": "amorphous Hf₀.₇Ti₀.₃O₂ on GaN", "family": "amorphous insulators on GaN and silicon carbide", "design": {"channel": "GaN", "host": "Hf", "guest": "Ti", "share": 0.3, "nitrogen": 0}, "what": "one periodic stack of amorphous Hf₀.₇Ti₀.₃O₂ and GaN(0001), with two interfaces", "formula": "Ga120Hf25Ti11H18N120O81", "method": "Quenched from the melt with the learned potential PET-MAD, and partly relaxed in r²SCAN with the channel's inner planes held. The barriers use this stack's line-up, HSE06 edges for the channel, and dielectric-dependent PBE0 edges for the vibrating glass. The channel is two mirrored halves, whose backs are capped with hydrogen and face each other across a gap.", "check_against_measurements": {"summary": "Barriers for holes were compared with 18 photoemission values from three groups, mostly of simple oxides on GaN. A change of insulator within one group's values was 0.63 eV off, against 1.03 eV for predicting no change, but among the metal oxides alone it was hardly better than predicting no change. Barriers for electrons failed the same check (1.6 eV off, no better than no change), and oxynitrides, the interface's own dipole and the other properties are unchecked.", "properties": {"barrier for holes": {"bar": "missed, with an error in a change of 0.63 eV, where 0.5 was allowed and predicting no change gives 1.03", "least_change_taken_as_resolved": "0.65 eV"}}, "failed": {"barrier for electrons": "an error in a change of 1.63 eV, against a bar of 0.50 and 1.60 for predicting no change"}}, "known_limit": "Against 12 measured cases on GaN and SiC, ten of this method's conduction edges were within about 0.8 eV, as often high as low. MgO's was about 3 eV too low, and that of an oxide of Al and Ti 1.5 eV too high. So a change in the barrier for electrons between insulators was no better than predicting none.", "caveats": ["By our own rule, a cell is partly crystallised if its cations' strongest Bragg peak is over half a perfect crystal's. Glassy ones have 0.15 to 0.4 of it, and some lie between.", "The hybrid's gaps of these glasses can miss those of real films by about 2 eV either way. Silica's is 9.9 eV against a measured 8.9 (Afanas'ev and Stesmans, 2000), and MgO's barriers on GaN are 2.3 eV for holes and 0.1 for electrons, against a measured 1.2 and 2.8 (Supardan and colleagues, 2019)."], "against_photoemission": "This very pair wasn't compared. In the check's HfO₂ on GaN, the barrier for holes is 0.31 eV above the median of 2 series of measurements (whose values span 1.3 eV). This design may miss by another amount.", "quench_ps": 13.8, "partly_crystallised": false, "strongest_bragg_peak_of_the_cations": 0.261, "barriers_ev": {"electrons": 1.621, "holes": 0.517}, "r2scan_gap_at_one_k_point_ev": 2.165, "largest_force_left_ev_angstrom": 0.343, "structure_from_learned_potential": {"lattice_angstrom": [[9.567, 5.524, 0.0], [-9.567, 5.524, 0.0], [0.0, 0.0, 46.01]], "sites_fractional": [["Ga", 0.9981, 0.5068, 0.6086], ["Ga", 0.1637, 0.8351, 0.608], ["Ga", 0.9966, 0.0018, 0.606], ["Ga", 0.1658, 0.337, 0.6109], ["Ga", 0.3317, 0.6683, 0.6088], ["Ga", 0.3276, 0.1649, 0.6099], ["Ga", 0.4964, 0.502, 0.6116], ["Ga", 0.6634, 0.8387, 0.6094], ["Ga", 0.4957, 0.0009, 0.6104], ["Ga", 0.6652, 0.3376, 0.6122], ["Ga", 0.8318, 0.6705, 0.6076], ["Ga", 0.8334, 0.1767, 0.612], ["N", 0.1667, 0.67, 0.5952], ["N", 0.3305, 0.002, 0.5951], ["N", 0.1647, 0.1698, 0.5953], ["N", 0.3322, 0.4997, 0.596], ["N", 0.4986, 0.8371, 0.5954], ["N", 0.4966, 0.3343, 0.598], ["N", 0.6628, 0.6698, 0.5962], ["N", 0.8294, 0.0068, 0.5963], ["N", 0.6634, 0.1705, 0.5974], ["N", 0.8276, 0.5018, 0.5952], ["N", 0.9968, 0.8346, 0.5944], ["N", 0.0013, 0.3395, 0.5963], ["Ga", 0.1668, 0.6669, 0.553], ["Ga", 0.3335, 0.0006, 0.5532], ["Ga", 0.1675, 0.1681, 0.5531], ["Ga", 0.3333, 0.4993, 0.5536], ["Ga", 0.4998, 0.8341, 0.5533], ["Ga", 0.5, 0.3336, 0.5544], ["Ga", 0.6655, 0.6667, 0.5535], ["Ga", 0.832, 0.0013, 0.5534], ["Ga", 0.6663, 0.1674, 0.5544], ["Ga", 0.832, 0.4994, 0.5531], ["Ga", 0.9998, 0.8331, 0.5523], ["Ga", 0.0004, 0.3337, 0.5538], ["N", 0.0, 0.5, 0.5395], ["N", 0.1667, 0.8333, 0.5395], ["N", 0.0, 0.0, 0.5395], ["N", 0.1667, 0.3333, 0.5395], ["N", 0.3333, 0.6667, 0.5395], ["N", 0.3333, 0.1667, 0.5395], ["N", 0.5, 0.5, 0.5395], ["N", 0.6667, 0.8333, 0.5395], ["N", 0.5, 0.0, 0.5395], ["N", 0.6667, 0.3333, 0.5395], ["N", 0.8333, 0.6667, 0.5395], ["N", 0.8333, 0.1667, 0.5395], ["Ga", 0.0, 0.5, 0.4969], ["Ga", 0.1667, 0.8333, 0.4969], ["Ga", 0.0, 0.0, 0.4969], ["Ga", 0.1667, 0.3333, 0.4969], ["Ga", 0.3333, 0.6667, 0.4969], ["Ga", 0.3333, 0.1667, 0.4969], ["Ga", 0.5, 0.5, 0.4969], ["Ga", 0.6667, 0.8333, 0.4969], ["Ga", 0.5, 0.0, 0.4969], ["Ga", 0.6667, 0.3333, 0.4969], ["Ga", 0.8333, 0.6667, 0.4969], ["Ga", 0.8333, 0.1667, 0.4969], ["N", 0.1667, 0.6667, 0.483], ["N", 0.3333, 1.0, 0.483], ["N", 0.1667, 0.1667, 0.483], ["N", 0.3333, 0.5, 0.483], ["N", 0.5, 0.8333, 0.483], ["N", 0.5, 0.3333, 0.483], ["N", 0.6667, 0.6667, 0.483], ["N", 0.8333, 1.0, 0.483], ["N", 0.6667, 0.1667, 0.483], ["N", 0.8333, 0.5, 0.483], ["N", 0.0, 0.8333, 0.483], ["N", 1.0, 0.3333, 0.483], ["Ga", 0.1667, 0.6667, 0.4405], ["Ga", 0.3333, 1.0, 0.4405], ["Ga", 0.1667, 0.1667, 0.4405], ["Ga", 0.3333, 0.5, 0.4405], ["Ga", 0.5, 0.8333, 0.4405], ["Ga", 0.5, 0.3333, 0.4405], ["Ga", 0.6667, 0.6667, 0.4405], ["Ga", 0.8333, 1.0, 0.4405], ["Ga", 0.6667, 0.1667, 0.4405], ["Ga", 0.8333, 0.5, 0.4405], ["Ga", 0.0, 0.8333, 0.4405], ["Ga", 1.0, 0.3333, 0.4405], ["N", 0.0, 0.5, 0.4266], ["N", 0.1667, 0.8333, 0.4266], ["N", 0.0, 0.0, 0.4266], ["N", 0.1667, 0.3333, 0.4266], ["N", 0.3333, 0.6667, 0.4266], ["N", 0.3333, 0.1667, 0.4266], ["N", 0.5, 0.5, 0.4266], ["N", 0.6667, 0.8333, 0.4266], ["N", 0.5, 0.0, 0.4266], ["N", 0.6667, 0.3333, 0.4266], ["N", 0.8333, 0.6667, 0.4266], ["N", 0.8333, 0.1667, 0.4266], ["Ga", 0.0, 0.5, 0.384], ["Ga", 0.1667, 0.8333, 0.384], ["Ga", 0.0, 0.0, 0.384], ["Ga", 0.1667, 0.3333, 0.384], ["Ga", 0.3333, 0.6667, 0.384], ["Ga", 0.3333, 0.1667, 0.384], ["Ga", 0.5, 0.5, 0.384], ["Ga", 0.6667, 0.8333, 0.384], ["Ga", 0.5, 0.0, 0.384], ["Ga", 0.6667, 0.3333, 0.384], ["Ga", 0.8333, 0.6667, 0.384], ["Ga", 0.8333, 0.1667, 0.384], ["N", 0.1667, 0.6667, 0.3701], ["N", 0.3333, 1.0, 0.3701], ["N", 0.1667, 0.1667, 0.3701], ["N", 0.3333, 0.5, 0.3701], ["N", 0.5, 0.8333, 0.3701], ["N", 0.5, 0.3333, 0.3701], ["N", 0.6667, 0.6667, 0.3701], ["N", 0.8333, 1.0, 0.3701], ["N", 0.6667, 0.1667, 0.3701], ["N", 0.8333, 0.5, 0.3701], ["N", 0.0, 0.8333, 0.3701], ["N", 1.0, 0.3333, 0.3701], ["H", 0.3333, 1.0, 0.3479], ["H", 0.1667, 0.1667, 0.3479], ["H", 0.3333, 0.5, 0.3479], ["H", 0.5, 0.8333, 0.3479], ["H", 0.6667, 0.6667, 0.3479], ["H", 0.6667, 0.1667, 0.3479], ["H", 0.8333, 0.5, 0.3479], ["H", 0.0, 0.8333, 0.3479], ["H", 1.0, 0.3333, 0.3479], ["Ga", 0.0003, 0.498, 0.0021], ["Ga", 0.1675, 0.8319, 0.9968], ["Ga", 0.9977, 0.9946, 0.0013], ["Ga", 0.1655, 0.3316, 0.0024], ["Ga", 0.3365, 0.6769, 0.9972], ["Ga", 0.333, 0.1645, 0.0021], ["Ga", 0.5007, 0.5007, 0.0074], ["Ga", 0.6685, 0.8385, 0.9972], ["Ga", 0.4995, 0.0038, 0.9964], ["Ga", 0.6674, 0.3301, 0.0024], ["Ga", 0.8361, 0.6628, 0.001], ["Ga", 0.8374, 0.1673, 1.0], ["N", 0.1674, 0.6675, 0.0132], ["N", 0.3321, 0.9971, 0.0134], ["N", 0.1657, 0.1641, 0.0149], ["N", 0.3345, 0.5054, 0.0127], ["N", 0.5041, 0.8393, 0.0126], ["N", 0.4999, 0.3332, 0.0153], ["N", 0.669, 0.6693, 0.0128], ["N", 0.8339, 0.9991, 0.0138], ["N", 0.6672, 0.1627, 0.0135], ["N", 0.8324, 0.4968, 0.0155], ["N", 0.0017, 0.8299, 0.0141], ["N", 0.0014, 0.3329, 0.0158], ["Ga", 0.1672, 0.6678, 0.0558], ["Ga", 0.3332, 0.998, 0.0558], ["Ga", 0.1661, 0.1657, 0.057], ["Ga", 0.3317, 0.5016, 0.0568], ["Ga", 0.5011, 0.835, 0.0551], ["Ga", 0.5, 0.3319, 0.0579], ["Ga", 0.6693, 0.6699, 0.0567], ["Ga", 0.8332, 0.9999, 0.0561], ["Ga", 0.6663, 0.1645, 0.0561], ["Ga", 0.8337, 0.4998, 0.0572], ["Ga", 0.0017, 0.8332, 0.0563], ["Ga", 0.9992, 0.3328, 0.0573], ["N", 0.0, 0.5, 0.0704], ["N", 0.1667, 0.8333, 0.0704], ["N", 0.0, 0.0, 0.0704], ["N", 0.1667, 0.3333, 0.0704], ["N", 0.3333, 0.6667, 0.0704], ["N", 0.3333, 0.1667, 0.0704], ["N", 0.5, 0.5, 0.0704], ["N", 0.6667, 0.8333, 0.0704], ["N", 0.5, 0.0, 0.0704], ["N", 0.6667, 0.3333, 0.0704], ["N", 0.8333, 0.6667, 0.0704], ["N", 0.8333, 0.1667, 0.0704], ["Ga", 0.0, 0.5, 0.1129], ["Ga", 0.1667, 0.8333, 0.1129], ["Ga", 0.0, 0.0, 0.1129], ["Ga", 0.1667, 0.3333, 0.1129], ["Ga", 0.3333, 0.6667, 0.1129], ["Ga", 0.3333, 0.1667, 0.1129], ["Ga", 0.5, 0.5, 0.1129], ["Ga", 0.6667, 0.8333, 0.1129], ["Ga", 0.5, 0.0, 0.1129], ["Ga", 0.6667, 0.3333, 0.1129], ["Ga", 0.8333, 0.6667, 0.1129], ["Ga", 0.8333, 0.1667, 0.1129], ["N", 0.1667, 0.6667, 0.1268], ["N", 0.3333, 1.0, 0.1268], ["N", 0.1667, 0.1667, 0.1268], ["N", 0.3333, 0.5, 0.1268], ["N", 0.5, 0.8333, 0.1268], ["N", 0.5, 0.3333, 0.1268], ["N", 0.6667, 0.6667, 0.1268], ["N", 0.8333, 1.0, 0.1268], ["N", 0.6667, 0.1667, 0.1268], ["N", 0.8333, 0.5, 0.1268], ["N", 0.0, 0.8333, 0.1268], ["N", 1.0, 0.3333, 0.1268], ["Ga", 0.1667, 0.6667, 0.1693], ["Ga", 0.3333, 1.0, 0.1693], ["Ga", 0.1667, 0.1667, 0.1693], ["Ga", 0.3333, 0.5, 0.1693], ["Ga", 0.5, 0.8333, 0.1693], ["Ga", 0.5, 0.3333, 0.1693], ["Ga", 0.6667, 0.6667, 0.1693], ["Ga", 0.8333, 1.0, 0.1693], ["Ga", 0.6667, 0.1667, 0.1693], ["Ga", 0.8333, 0.5, 0.1693], ["Ga", 0.0, 0.8333, 0.1693], ["Ga", 1.0, 0.3333, 0.1693], ["N", 0.0, 0.5, 0.1833], ["N", 0.1667, 0.8333, 0.1833], ["N", 0.0, 0.0, 0.1833], ["N", 0.1667, 0.3333, 0.1833], ["N", 0.3333, 0.6667, 0.1833], ["N", 0.3333, 0.1667, 0.1833], ["N", 0.5, 0.5, 0.1833], ["N", 0.6667, 0.8333, 0.1833], ["N", 0.5, 0.0, 0.1833], ["N", 0.6667, 0.3333, 0.1833], ["N", 0.8333, 0.6667, 0.1833], ["N", 0.8333, 0.1667, 0.1833], ["Ga", 0.0, 0.5, 0.2258], ["Ga", 0.1667, 0.8333, 0.2258], ["Ga", 0.0, 0.0, 0.2258], ["Ga", 0.1667, 0.3333, 0.2258], ["Ga", 0.3333, 0.6667, 0.2258], ["Ga", 0.3333, 0.1667, 0.2258], ["Ga", 0.5, 0.5, 0.2258], ["Ga", 0.6667, 0.8333, 0.2258], ["Ga", 0.5, 0.0, 0.2258], ["Ga", 0.6667, 0.3333, 0.2258], ["Ga", 0.8333, 0.6667, 0.2258], ["Ga", 0.8333, 0.1667, 0.2258], ["N", 0.1667, 0.6667, 0.2397], ["N", 0.3333, 1.0, 0.2397], ["N", 0.1667, 0.1667, 0.2397], ["N", 0.3333, 0.5, 0.2397], ["N", 0.5, 0.8333, 0.2397], ["N", 0.5, 0.3333, 0.2397], ["N", 0.6667, 0.6667, 0.2397], ["N", 0.8333, 1.0, 0.2397], ["N", 0.6667, 0.1667, 0.2397], ["N", 0.8333, 0.5, 0.2397], ["N", 0.0, 0.8333, 0.2397], ["N", 1.0, 0.3333, 0.2397], ["H", 0.3333, 1.0, 0.2619], ["H", 0.1667, 0.1667, 0.2619], ["H", 0.3333, 0.5, 0.2619], ["H", 0.5, 0.8333, 0.2619], ["H", 0.6667, 0.6667, 0.2619], ["H", 0.6667, 0.1667, 0.2619], ["H", 0.8333, 0.5, 0.2619], ["H", 0.0, 0.8333, 0.2619], ["H", 1.0, 0.3333, 0.2619], ["O", 0.8278, 0.5334, 0.6944], ["Ti", 0.3544, 0.1134, 0.7358], ["O", 0.4769, 0.5796, 0.8925], ["O", 0.646, 0.3883, 0.911], ["O", 0.042, 0.559, 0.7478], ["O", 0.3374, 0.2601, 0.911], ["O", 0.2336, 0.7638, 0.8934], ["O", 0.9594, 0.7699, 0.755], ["O", 0.6853, 0.3769, 0.6528], ["O", 0.463, 0.9843, 0.6493], ["O", 0.5451, 0.878, 0.7743], ["O", 0.9041, 0.3721, 0.9126], ["O", 0.8567, 0.2827, 0.715], ["Hf", 0.1624, 0.1567, 0.9404], ["O", 0.7203, 0.3668, 0.7662], ["Ti", 0.7045, 0.8699, 0.9189], ["O", 0.0324, 0.0518, 0.8611], ["O", 0.6684, 0.9822, 0.7173], ["Hf", 0.0328, 0.9548, 0.7366], ["O", 0.0764, 0.5307, 0.6936], ["O", 0.0586, 0.3718, 0.8693], ["Ti", 0.0066, 0.3344, 0.941], ["O", 0.0471, 0.5862, 0.8504], ["O", 0.3508, 0.7308, 0.9597], ["Hf", 0.8361, 0.8654, 0.6759], ["Hf", 0.1137, 0.7498, 0.7695], ["Hf", 0.3195, 0.9784, 0.6735], ["O", 0.6026, 0.5025, 0.8526], ["O", 0.8455, 0.2236, 0.6505], ["O", 0.7902, 0.7487, 0.9149], ["O", 0.4156, 0.7251, 0.7089], ["Hf", 0.5476, 0.1008, 0.8586], ["Hf", 0.0004, 0.8822, 0.8354], ["O", 0.3515, 0.6589, 0.6475], ["Hf", 0.4783, 0.9093, 0.7372], ["O", 0.5904, 0.1977, 0.8183], ["O", 0.4444, 0.0534, 0.7099], ["Ti", 0.5557, 0.2503, 0.7842], ["O", 0.2802, 0.3163, 0.8561], ["Hf", 0.0347, 0.6916, 0.6793], ["O", 0.0122, 0.9808, 0.9613], ["Ti", 0.4326, 0.7139, 0.7931], ["O", 0.6878, 0.8102, 0.8727], ["Hf", 0.219, 0.7716, 0.8438], ["O", 0.9579, 0.213, 0.8267], ["O", 0.1944, 0.9426, 0.8545], ["O", 0.1658, 0.8337, 0.956], ["Hf", 0.4936, 0.2196, 0.9312], ["O", 0.1287, 0.9927, 0.9119], ["Ti", 0.2104, 0.5964, 0.7225], ["O", 0.4328, 0.2952, 0.7447], ["Hf", 0.9251, 0.1613, 0.8715], ["O", 0.835, 0.0342, 0.9083], ["O", 0.4351, 0.8962, 0.8495], ["Hf", 0.3137, 0.3767, 0.7635], ["O", 0.4765, 0.0863, 0.763], ["O", 0.1711, 0.3148, 0.6508], ["O", 0.0906, 0.2373, 0.9089], ["O", 0.961, 0.6359, 0.9114], ["Hf", 0.0749, 0.5553, 0.8924], ["O", 0.4407, 0.3289, 0.7993], ["O", 0.8613, 0.7203, 0.8572], ["O", 0.8324, 0.693, 0.6494], ["Ti", 0.8913, 0.387, 0.7617], ["Hf", 0.3651, 0.8613, 0.93], ["O", 0.4354, 0.5759, 0.7737], ["Hf", 0.2735, 0.433, 0.8914], ["O", 0.8784, 0.2102, 0.7644], ["O", 0.4789, 0.0343, 0.9569], ["O", 0.9876, 0.9951, 0.6466], ["O", 0.183, 0.5012, 0.9201], ["Hf", 0.2307, 0.1165, 0.8766], ["O", 0.2901, 0.75, 0.7526], ["Ti", 0.452, 0.3587, 0.8389], ["O", 0.6546, 0.3283, 0.9629], ["Hf", 0.1356, 0.1489, 0.6708], ["O", 0.6755, 0.6826, 0.6932], ["O", 0.2479, 0.6634, 0.8092], ["O", 0.0975, 0.7935, 0.8112], ["O", 0.6835, 0.8533, 0.958], ["Ti", 0.6978, 0.5434, 0.6711], ["Hf", 0.0916, 0.4383, 0.8257], ["O", 0.1554, 0.3147, 0.9627], ["O", 0.2181, 0.0868, 0.7051], ["O", 0.9751, 0.8344, 0.6977], ["Hf", 0.8152, 0.4694, 0.9362], ["O", 0.2093, 0.9575, 0.7549], ["Hf", 0.8659, 0.3724, 0.6762], ["O", 0.5234, 0.8526, 0.9081], ["O", 0.5206, 0.522, 0.6527], ["O", 0.8875, 0.0003, 0.7516], ["O", 0.4282, 0.2017, 0.8573], ["O", 0.8567, 0.6468, 0.9618], ["Ti", 0.84, 0.1082, 0.7264], ["O", 0.4502, 0.07, 0.9015], ["O", 0.1744, 0.3576, 0.7954], ["O", 0.2138, 0.8042, 0.6998], ["Hf", 0.4968, 0.6846, 0.6734], ["O", 0.9797, 0.4678, 0.9626], ["O", 0.1506, 0.1658, 0.7585], ["Ti", 0.7061, 0.6581, 0.8783], ["O", 0.8742, 0.191, 0.9608], ["O", 0.9794, 0.5362, 0.6471], ["Hf", 0.4812, 0.7431, 0.8678], ["O", 0.2328, 0.451, 0.7316], ["O", 0.3391, 0.1898, 0.9623], ["Hf", 0.9967, 0.1476, 0.7874], ["O", 0.6636, 0.8399, 0.651], ["O", 0.2768, 0.5846, 0.8629], ["O", 0.954, 0.4369, 0.7983], ["O", 0.1494, 0.8346, 0.648], ["O", 0.292, 0.1304, 0.6504], ["O", 0.5145, 0.7145, 0.8265], ["Hf", 0.9927, 0.8107, 0.9337], ["O", 0.9483, 0.0626, 0.698], ["O", 0.9593, 0.9688, 0.8041], ["O", 0.7334, 0.1377, 0.8668]]}, "structure_after_r2scan": {"lattice_angstrom": [[9.567, 5.524, 0.0], [-9.567, 5.524, 0.0], [0.0, 0.0, 46.01]], "sites_fractional": [["Ga", 0.0002, 0.505, 0.6088], ["Ga", 0.1654, 0.8343, 0.6085], ["Ga", 0.9964, 0.9996, 0.608], ["Ga", 0.168, 0.3347, 0.6111], ["Ga", 0.333, 0.6667, 0.608], ["Ga", 0.3287, 0.1617, 0.61], ["Ga", 0.4985, 0.498, 0.61], ["Ga", 0.6656, 0.8364, 0.6088], ["Ga", 0.4973, 0.9993, 0.6111], ["Ga", 0.6673, 0.3352, 0.6121], ["Ga", 0.8336, 0.6683, 0.6079], ["Ga", 0.8349, 0.1744, 0.6113], ["N", 0.1675, 0.6692, 0.5951], ["N", 0.3322, 0.9997, 0.5953], ["N", 0.1648, 0.1662, 0.5958], ["N", 0.3336, 0.4974, 0.5955], ["N", 0.5006, 0.8364, 0.5954], ["N", 0.4979, 0.3304, 0.5975], ["N", 0.6651, 0.6675, 0.5958], ["N", 0.8315, 0.005, 0.5962], ["N", 0.6646, 0.1683, 0.5972], ["N", 0.8298, 0.5, 0.5952], ["N", 0.9984, 0.8344, 0.595], ["N", 0.0038, 0.3384, 0.5963], ["Ga", 0.1667, 0.6669, 0.5531], ["Ga", 0.3338, 0.0002, 0.5534], ["Ga", 0.167, 0.1673, 0.5535], ["Ga", 0.3331, 0.4989, 0.5535], ["Ga", 0.5002, 0.8345, 0.5534], ["Ga", 0.5001, 0.3327, 0.5542], ["Ga", 0.6661, 0.6666, 0.5534], ["Ga", 0.8328, 0.0013, 0.5536], ["Ga", 0.6662, 0.167, 0.5545], ["Ga", 0.8323, 0.4993, 0.5533], ["Ga", 0.0, 0.8335, 0.5528], ["Ga", 0.001, 0.3339, 0.5539], ["N", 0.0, 0.5, 0.5395], ["N", 0.1667, 0.8333, 0.5395], ["N", 0.0, 0.0, 0.5395], ["N", 0.1667, 0.3333, 0.5395], ["N", 0.3333, 0.6667, 0.5395], ["N", 0.3333, 0.1667, 0.5395], ["N", 0.5, 0.5, 0.5395], ["N", 0.6667, 0.8333, 0.5395], ["N", 0.5, 0.0, 0.5395], ["N", 0.6667, 0.3333, 0.5395], ["N", 0.8333, 0.6667, 0.5395], ["N", 0.8333, 0.1667, 0.5395], ["Ga", 0.0, 0.5, 0.4969], ["Ga", 0.1667, 0.8333, 0.4969], ["Ga", 0.0, 0.0, 0.4969], ["Ga", 0.1667, 0.3333, 0.4969], ["Ga", 0.3333, 0.6667, 0.4969], ["Ga", 0.3333, 0.1667, 0.4969], ["Ga", 0.5, 0.5, 0.4969], ["Ga", 0.6667, 0.8333, 0.4969], ["Ga", 0.5, 0.0, 0.4969], ["Ga", 0.6667, 0.3333, 0.4969], ["Ga", 0.8333, 0.6667, 0.4969], ["Ga", 0.8333, 0.1667, 0.4969], ["N", 0.1667, 0.6667, 0.483], ["N", 0.3333, 1.0, 0.483], ["N", 0.1667, 0.1667, 0.483], ["N", 0.3333, 0.5, 0.483], ["N", 0.5, 0.8333, 0.483], ["N", 0.5, 0.3333, 0.483], ["N", 0.6667, 0.6667, 0.483], ["N", 0.8333, 1.0, 0.483], ["N", 0.6667, 0.1667, 0.483], ["N", 0.8333, 0.5, 0.483], ["N", 0.0, 0.8333, 0.483], ["N", 1.0, 0.3333, 0.483], ["Ga", 0.1667, 0.6667, 0.4405], ["Ga", 0.3333, 1.0, 0.4405], ["Ga", 0.1667, 0.1667, 0.4405], ["Ga", 0.3333, 0.5, 0.4405], ["Ga", 0.5, 0.8333, 0.4405], ["Ga", 0.5, 0.3333, 0.4405], ["Ga", 0.6667, 0.6667, 0.4405], ["Ga", 0.8333, 1.0, 0.4405], ["Ga", 0.6667, 0.1667, 0.4405], ["Ga", 0.8333, 0.5, 0.4405], ["Ga", 0.0, 0.8333, 0.4405], ["Ga", 1.0, 0.3333, 0.4405], ["N", 0.0, 0.5, 0.4266], ["N", 0.1667, 0.8333, 0.4266], ["N", 0.0, 0.0, 0.4266], ["N", 0.1667, 0.3333, 0.4266], ["N", 0.3333, 0.6667, 0.4266], ["N", 0.3333, 0.1667, 0.4266], ["N", 0.5, 0.5, 0.4266], ["N", 0.6667, 0.8333, 0.4266], ["N", 0.5, 0.0, 0.4266], ["N", 0.6667, 0.3333, 0.4266], ["N", 0.8333, 0.6667, 0.4266], ["N", 0.8333, 0.1667, 0.4266], ["Ga", 0.0, 0.5, 0.384], ["Ga", 0.1667, 0.8333, 0.384], ["Ga", 0.0, 0.0, 0.384], ["Ga", 0.1667, 0.3333, 0.384], ["Ga", 0.3333, 0.6667, 0.384], ["Ga", 0.3333, 0.1667, 0.384], ["Ga", 0.5, 0.5, 0.384], ["Ga", 0.6667, 0.8333, 0.384], ["Ga", 0.5, 0.0, 0.384], ["Ga", 0.6667, 0.3333, 0.384], ["Ga", 0.8333, 0.6667, 0.384], ["Ga", 0.8333, 0.1667, 0.384], ["N", 0.1667, 0.6667, 0.3701], ["N", 0.3333, 1.0, 0.3701], ["N", 0.1667, 0.1667, 0.3701], ["N", 0.3333, 0.5, 0.3701], ["N", 0.5, 0.8333, 0.3701], ["N", 0.5, 0.3333, 0.3701], ["N", 0.6667, 0.6667, 0.3701], ["N", 0.8333, 1.0, 0.3701], ["N", 0.6667, 0.1667, 0.3701], ["N", 0.8333, 0.5, 0.3701], ["N", 0.0, 0.8333, 0.3701], ["N", 1.0, 0.3333, 0.3701], ["H", 0.3333, 1.0, 0.3479], ["H", 0.1667, 0.1667, 0.3479], ["H", 0.3333, 0.5, 0.3479], ["H", 0.5, 0.8333, 0.3479], ["H", 0.6667, 0.6667, 0.3479], ["H", 0.6667, 0.1667, 0.3479], ["H", 0.8333, 0.5, 0.3479], ["H", 0.0, 0.8333, 0.3479], ["H", 1.0, 0.3333, 0.3479], ["Ga", 0.0005, 0.4986, 0.003], ["Ga", 0.1675, 0.8304, 0.997], ["Ga", 0.9986, 0.9948, 0.0005], ["Ga", 0.1634, 0.328, 0.0013], ["Ga", 0.335, 0.6697, 0.999], ["Ga", 0.3347, 0.1643, 0.0005], ["Ga", 0.5008, 0.4994, 0.007], ["Ga", 0.6673, 0.8358, 0.9968], ["Ga", 0.4981, 0.9988, 0.997], ["Ga", 0.6672, 0.3294, 0.0005], ["Ga", 0.8368, 0.664, 0.0014], ["Ga", 0.8345, 0.1651, 1.0], ["N", 0.168, 0.6669, 0.014], ["N", 0.3319, 0.9973, 0.0132], ["N", 0.1673, 0.1634, 0.0142], ["N", 0.3324, 0.499, 0.0132], ["N", 0.5026, 0.8347, 0.0131], ["N", 0.501, 0.3321, 0.0146], ["N", 0.6687, 0.6679, 0.0131], ["N", 0.8339, 0.9978, 0.0135], ["N", 0.6653, 0.1625, 0.0132], ["N", 0.8311, 0.4954, 0.0152], ["N", 0.0026, 0.8309, 0.0142], ["N", 0.0009, 0.3316, 0.0155], ["Ga", 0.1673, 0.6681, 0.0561], ["Ga", 0.333, 0.9986, 0.0556], ["Ga", 0.1665, 0.1657, 0.0564], ["Ga", 0.3313, 0.5005, 0.0568], ["Ga", 0.5011, 0.8348, 0.0553], ["Ga", 0.5001, 0.3314, 0.0573], ["Ga", 0.669, 0.6696, 0.0566], ["Ga", 0.8333, 0.9997, 0.0558], ["Ga", 0.666, 0.165, 0.0558], ["Ga", 0.8328, 0.4992, 0.057], ["Ga", 0.0019, 0.8337, 0.0562], ["Ga", 0.9995, 0.3326, 0.0571], ["N", 0.0, 0.5, 0.0704], ["N", 0.1667, 0.8333, 0.0704], ["N", 0.0, 0.0, 0.0704], ["N", 0.1667, 0.3333, 0.0704], ["N", 0.3333, 0.6667, 0.0704], ["N", 0.3333, 0.1667, 0.0704], ["N", 0.5, 0.5, 0.0704], ["N", 0.6667, 0.8333, 0.0704], ["N", 0.5, 0.0, 0.0704], ["N", 0.6667, 0.3333, 0.0704], ["N", 0.8333, 0.6667, 0.0704], ["N", 0.8333, 0.1667, 0.0704], ["Ga", 0.0, 0.5, 0.1129], ["Ga", 0.1667, 0.8333, 0.1129], ["Ga", 0.0, 0.0, 0.1129], ["Ga", 0.1667, 0.3333, 0.1129], ["Ga", 0.3333, 0.6667, 0.1129], ["Ga", 0.3333, 0.1667, 0.1129], ["Ga", 0.5, 0.5, 0.1129], ["Ga", 0.6667, 0.8333, 0.1129], ["Ga", 0.5, 0.0, 0.1129], ["Ga", 0.6667, 0.3333, 0.1129], ["Ga", 0.8333, 0.6667, 0.1129], ["Ga", 0.8333, 0.1667, 0.1129], ["N", 0.1667, 0.6667, 0.1268], ["N", 0.3333, 1.0, 0.1268], ["N", 0.1667, 0.1667, 0.1268], ["N", 0.3333, 0.5, 0.1268], ["N", 0.5, 0.8333, 0.1268], ["N", 0.5, 0.3333, 0.1268], ["N", 0.6667, 0.6667, 0.1268], ["N", 0.8333, 1.0, 0.1268], ["N", 0.6667, 0.1667, 0.1268], ["N", 0.8333, 0.5, 0.1268], ["N", 0.0, 0.8333, 0.1268], ["N", 1.0, 0.3333, 0.1268], ["Ga", 0.1667, 0.6667, 0.1693], ["Ga", 0.3333, 1.0, 0.1693], ["Ga", 0.1667, 0.1667, 0.1693], ["Ga", 0.3333, 0.5, 0.1693], ["Ga", 0.5, 0.8333, 0.1693], ["Ga", 0.5, 0.3333, 0.1693], ["Ga", 0.6667, 0.6667, 0.1693], ["Ga", 0.8333, 1.0, 0.1693], ["Ga", 0.6667, 0.1667, 0.1693], ["Ga", 0.8333, 0.5, 0.1693], ["Ga", 0.0, 0.8333, 0.1693], ["Ga", 1.0, 0.3333, 0.1693], ["N", 0.0, 0.5, 0.1833], ["N", 0.1667, 0.8333, 0.1833], ["N", 0.0, 0.0, 0.1833], ["N", 0.1667, 0.3333, 0.1833], ["N", 0.3333, 0.6667, 0.1833], ["N", 0.3333, 0.1667, 0.1833], ["N", 0.5, 0.5, 0.1833], ["N", 0.6667, 0.8333, 0.1833], ["N", 0.5, 0.0, 0.1833], ["N", 0.6667, 0.3333, 0.1833], ["N", 0.8333, 0.6667, 0.1833], ["N", 0.8333, 0.1667, 0.1833], ["Ga", 0.0, 0.5, 0.2258], ["Ga", 0.1667, 0.8333, 0.2258], ["Ga", 0.0, 0.0, 0.2258], ["Ga", 0.1667, 0.3333, 0.2258], ["Ga", 0.3333, 0.6667, 0.2258], ["Ga", 0.3333, 0.1667, 0.2258], ["Ga", 0.5, 0.5, 0.2258], ["Ga", 0.6667, 0.8333, 0.2258], ["Ga", 0.5, 0.0, 0.2258], ["Ga", 0.6667, 0.3333, 0.2258], ["Ga", 0.8333, 0.6667, 0.2258], ["Ga", 0.8333, 0.1667, 0.2258], ["N", 0.1667, 0.6667, 0.2397], ["N", 0.3333, 1.0, 0.2397], ["N", 0.1667, 0.1667, 0.2397], ["N", 0.3333, 0.5, 0.2397], ["N", 0.5, 0.8333, 0.2397], ["N", 0.5, 0.3333, 0.2397], ["N", 0.6667, 0.6667, 0.2397], ["N", 0.8333, 1.0, 0.2397], ["N", 0.6667, 0.1667, 0.2397], ["N", 0.8333, 0.5, 0.2397], ["N", 0.0, 0.8333, 0.2397], ["N", 1.0, 0.3333, 0.2397], ["H", 0.3333, 1.0, 0.2619], ["H", 0.1667, 0.1667, 0.2619], ["H", 0.3333, 0.5, 0.2619], ["H", 0.5, 0.8333, 0.2619], ["H", 0.6667, 0.6667, 0.2619], ["H", 0.6667, 0.1667, 0.2619], ["H", 0.8333, 0.5, 0.2619], ["H", 0.0, 0.8333, 0.2619], ["H", 1.0, 0.3333, 0.2619], ["O", 0.8305, 0.529, 0.6946], ["Ti", 0.3765, 0.1061, 0.7394], ["O", 0.4605, 0.5713, 0.8951], ["O", 0.654, 0.4522, 0.9118], ["O", 0.0564, 0.5441, 0.751], ["O", 0.3427, 0.2722, 0.9086], ["O", 0.2493, 0.7327, 0.8931], ["O", 0.9821, 0.7591, 0.7524], ["O", 0.6902, 0.3719, 0.6525], ["O", 0.467, 0.9881, 0.6502], ["O", 0.5632, 0.8787, 0.7674], ["O", 0.8921, 0.3738, 0.9139], ["O", 0.8388, 0.2569, 0.713], ["Hf", 0.1685, 0.1577, 0.939], ["O", 0.7361, 0.3806, 0.7674], ["Ti", 0.7003, 0.8628, 0.9184], ["O", 0.9822, 0.0011, 0.8602], ["O", 0.6962, 0.9436, 0.7086], ["Hf", 0.0518, 0.9463, 0.7369], ["O", 0.0692, 0.5191, 0.6949], ["O", 0.0321, 0.3474, 0.8699], ["Ti", 0.994, 0.3385, 0.9427], ["O", 0.058, 0.577, 0.8492], ["O", 0.3374, 0.6849, 0.9601], ["Hf", 0.8265, 0.8806, 0.6804], ["Hf", 0.1359, 0.7435, 0.7702], ["Hf", 0.3205, 0.9755, 0.6751], ["O", 0.5513, 0.4555, 0.8586], ["O", 0.8485, 0.2197, 0.6497], ["O", 0.8024, 0.7554, 0.9143], ["O", 0.4135, 0.6918, 0.706], ["Hf", 0.5431, 0.1024, 0.8583], ["Hf", 0.9561, 0.8349, 0.8346], ["O", 0.3538, 0.6562, 0.6464], ["Hf", 0.491, 0.8727, 0.7289], ["O", 0.5771, 0.2479, 0.8238], ["O", 0.4549, 0.0294, 0.7132], ["Ti", 0.5639, 0.2835, 0.7838], ["O", 0.2564, 0.2829, 0.8523], ["Hf", 0.0324, 0.6889, 0.6791], ["O", 0.019, 0.9836, 0.9607], ["Ti", 0.444, 0.73, 0.7916], ["O", 0.6634, 0.7838, 0.8761], ["Hf", 0.2094, 0.7715, 0.842], ["O", 0.9641, 0.1937, 0.826], ["O", 0.1327, 0.8902, 0.8586], ["O", 0.1649, 0.8188, 0.9567], ["Hf", 0.5037, 0.2592, 0.927], ["O", 0.1516, 0.9902, 0.9137], ["Ti", 0.2069, 0.5743, 0.7221], ["O", 0.4461, 0.2947, 0.7461], ["Hf", 0.9067, 0.1351, 0.8698], ["O", 0.8241, 0.0325, 0.9089], ["O", 0.4203, 0.8985, 0.852], ["Hf", 0.3164, 0.3719, 0.7643], ["O", 0.493, 0.1115, 0.7694], ["O", 0.1803, 0.3121, 0.6506], ["O", 0.0967, 0.1962, 0.9014], ["O", 0.9777, 0.6434, 0.9113], ["Hf", 0.0708, 0.5402, 0.8911], ["O", 0.4369, 0.3462, 0.7986], ["O", 0.8052, 0.6692, 0.8551], ["O", 0.8397, 0.6843, 0.6491], ["Ti", 0.9003, 0.3808, 0.7651], ["Hf", 0.3557, 0.8259, 0.934], ["O", 0.4237, 0.5759, 0.7746], ["Hf", 0.2713, 0.4079, 0.8878], ["O", 0.8882, 0.2033, 0.7632], ["O", 0.4681, 0.9965, 0.958], ["O", 0.9833, 0.9977, 0.6486], ["O", 0.164, 0.4615, 0.9172], ["Hf", 0.1839, 0.0866, 0.8745], ["O", 0.3033, 0.7419, 0.748], ["Ti", 0.4376, 0.3122, 0.8379], ["O", 0.6578, 0.3366, 0.9606], ["Hf", 0.1445, 0.1486, 0.6716], ["O", 0.6772, 0.6767, 0.6924], ["O", 0.2671, 0.7124, 0.8041], ["O", 0.0765, 0.7756, 0.8102], ["O", 0.6779, 0.8407, 0.9579], ["Ti", 0.7059, 0.5435, 0.671], ["Hf", 0.091, 0.4086, 0.8275], ["O", 0.1413, 0.3018, 0.9614], ["O", 0.2351, 0.0793, 0.7056], ["O", 0.9728, 0.8412, 0.697], ["Hf", 0.8215, 0.4882, 0.9361], ["O", 0.2292, 0.9518, 0.7567], ["Hf", 0.8644, 0.365, 0.6756], ["O", 0.5187, 0.8474, 0.9092], ["O", 0.5235, 0.5099, 0.651], ["O", 0.9011, 0.9918, 0.7496], ["O", 0.3657, 0.1317, 0.8549], ["O", 0.8631, 0.6556, 0.9624], ["Ti", 0.8488, 0.1018, 0.7252], ["O", 0.5195, 0.1356, 0.9002], ["O", 0.1709, 0.3471, 0.794], ["O", 0.2116, 0.7977, 0.6994], ["Hf", 0.4993, 0.6655, 0.6699], ["O", 0.9818, 0.4756, 0.9633], ["O", 0.1639, 0.1548, 0.7603], ["Ti", 0.6733, 0.6195, 0.8824], ["O", 0.8613, 0.1893, 0.961], ["O", 0.9867, 0.533, 0.6475], ["Hf", 0.4623, 0.733, 0.8693], ["O", 0.2303, 0.4291, 0.7302], ["O", 0.3473, 0.1951, 0.9607], ["Hf", 0.0012, 0.1295, 0.7862], ["O", 0.6666, 0.8306, 0.6498], ["O", 0.2749, 0.5479, 0.8568], ["O", 0.9549, 0.4213, 0.8014], ["O", 0.1541, 0.8356, 0.6484], ["O", 0.2949, 0.1253, 0.6501], ["O", 0.5157, 0.741, 0.8267], ["Hf", 0.9972, 0.8147, 0.9331], ["O", 0.9708, 0.0878, 0.6987], ["O", 0.9554, 0.9481, 0.8027], ["O", 0.7228, 0.1121, 0.8603]]}, "definitions": "The barrier for holes is the channel's valence edge less the insulator's, and that for electrons is the insulator's conduction edge less the channel's. By our own rule, the glass's valence edge passes over one filled level for every 20 anions, which in oxides usually puts it 0.2 to 0.7 eV under the highest, and with nitrogen can put it further. Its conduction edge passes over up to as many empty levels that are spread over fewer than ten atoms.", "run_times": ["r²SCAN and HSE06 on the channel's crystal (4 atoms): 11 s on 16 vCPUs (Intel Xeon).", "melt, quench and vibrations of the glass with PET-MAD, 6 runs (99 atoms): 1,071 to 1,687 s each on 4 vCPUs (AMD EPYC, Intel Xeon).", "r²SCAN relaxation of the glass in the DFT code, 6 runs (99 atoms): 210 to 593 s each on 16 vCPUs (AMD EPYC).", "levels of the glass in the DFT code, once with HSE06 and twice with dielectric-dependent PBE0, 6 runs (99 atoms): 359 to 707 s each on 16 vCPUs (AMD EPYC, Intel Xeon).", "melt and quench of the insulator on the channel with PET-MAD, 10 runs (285 atoms): 760 to 2,083 s each on 16 vCPUs (AMD EPYC, Intel Xeon).", "r²SCAN relaxation of the stack in the DFT code, 10 runs (375 atoms): 418 to 1,786 s each on 16 vCPUs (AMD EPYC, Intel Xeon)."]}